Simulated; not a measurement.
{"formula": "TbHS", "space_group": "P-6m2", "property": "relaxed structure and formation energy", "method": {"name": "r²SCAN", "program": "our DFT code", "known_error": "On compounds of trivalent lanthanides with 4f in the core in our tests, it missed measured volumes by 1.5% and five formation enthalpies by 0.1 eV per atom on average. Its competing phases and elements may have used any of our builds. Put on one zero, their energies agreed within 0.13 meV per atom in nine of ten, but about one magnetic run in fifty ended in another state."}, "notes": ["A learned potential took the relaxation's first steps, and DFT finished it. No distortion of lower symmetry was looked for, except any that an order of spins or orbitals brings, so the crystal may be unstable against one.", "The hull is built from a list of measured and predicted phases of these elements, in the same method. Most of those were relaxed by a learned potential and then loosely by DFT, which in a few left the potential's cell as it was.", "The formation energy leaves out zero-point energy, which matters with so much hydrogen.", "Our list of phases has no other structure of this formula, so none was compared.", "Tb is calculated as trivalent, with its 4f electrons held in the core, so their moment and levels are left out. Its PAW file is pslibrary's, regenerated with an added f projector that was set by agreement with VASP.", "Holding 4f in the core leaves false steps in formation energy from one lanthanide to the next. The energy above the hull mostly cancels these steps. A frozen 4f shell overstates the lanthanides' contraction. In our r²SCAN tests against measured cells, insulators' volumes were typically 2% too large with Pr or Nd and 1 to 2% too small with Dy to Tm, against 0.5% too large with Y, La or Lu.", "The gap in r²SCAN is usually too narrow, but the 4f levels that are left out, above all Pr's and Tb's, can really lie inside a wide gap, and make the real one narrower still."], "structure": {"cell": {"a": 3.757, "c": 3.756}, "sites": [["Tb", "1a", 0, 0, 0], ["H", "1c", "1/3", "2/3", 0], ["S", "1f", "2/3", "1/3", 0.5]], "relaxed_in": "r²SCAN", "before_relaxation": {"source": "a calculated one from the Open Quantum Materials Database", "space_group": "P-6m2", "cell": {"a": 3.758, "c": 3.743}, "sites": [["Tb", "1a", 0, 0, 0], ["H", "1c", "1/3", "2/3", 0], ["S", "1f", "2/3", "1/3", 0.5]]}}, "values": {"formation_energy_eV_per_atom": -1.801, "energy_above_hull_meV_per_atom": 0, "band_gap_eV": 2.14, "gap_is_direct": false, "least_direct_gap_eV": 2.61, "density_g_per_cm3": 6.94, "volume_Å3_per_atom": 15.3, "magnetic_order_without_4f_moments": "none", "dimensions_of_bonding": 3, "is_polar": false, "nearest_neighbours_Å": {"Tb–H": 2.17, "Tb–S": 2.87}, "neighbours": {"Tb": "3 H at 2.17 Å and 6 S at 2.87 Å", "H": "3 Tb at 2.17 Å", "S": "6 Tb at 2.87 Å"}, "shortest_distances_of_other_pairs_Å": {"Tb–Tb": 3.76}, "lowest_mixture_of_other_formulas": [{"formula": "Tb2H4S", "space_group": "R-3m", "share_of_atoms": 0.583, "formation_energy_eV_per_atom": -1.203, "structure_is_by_analogy": true}, {"formula": "Tb2S3", "space_group": "Pnma", "share_of_atoms": 0.417, "formation_energy_eV_per_atom": -2.41, "structure_is_from": "the Materials Project"}], "energy_above_that_mixture_meV_per_atom": -95}, "notes_on_the_results": {"notes": ["Through its 3 H and 6 S, Tb shares faces with 8 Tb, and corners with 12 Tb.", "The formation energy is relative to hcp Tb (taken without spin, though weak 5d moments would lower that metal by about 20 meV per atom in r²SCAN with 4f frozen), H₂ molecules and orthorhombic S₈.", "The relaxed crystal is itself among the listed phases, one built by analogy with a form of TbHSe.", "No moments survive from a start with parallel spins.", "The band gap is indirect, from A to Γ. The least direct gap lies at A."]}, "run_times": {"relaxation_and_ground_state": ["The learned potential PET-OMat, first guess at the structure, which DFT may not use (3 atoms): 13 s on 4 vCPUs (AMD EPYC).", "Our DFT code, r²SCAN single point, 2 runs (3 atoms): 5 s (6×6×6 k-mesh, spin-polarised) and 7 s (10×10×10 k-mesh) on 4 vCPUs (Intel Xeon).", "Our DFT code, r²SCAN relaxation (3 atoms, 6×6×6 k-mesh, 5 steps): 9 s on 4 vCPUs (Intel Xeon).", "Our DFT code, r²SCAN single point with band energies, 2 runs (3 atoms, 6×6×6 k-mesh): 5 s (bands at 13 k-points) and 6 s (bands at 120 k-points) on 4 vCPUs (Intel Xeon).", "Together these used 3.0 vCPU-minutes."]}}